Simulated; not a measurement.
{"step": "Mo((CH3)3CN)(NH3)* → Mo((CH3)3CN)* + NH3*", "face": "β-Mo₂N(001)", "about": "Part of a network of reactions for the thermal atomic layer deposition of Mo2N on itself. The slab was cut from the crystal at rev-vdW-DF2's lattice (a = 4.244, c = 7.987 Å), and is 10.3 Å thick, with its lowest 67% of atoms held and Mo and N outermost. In rev-vdW-DF2 it had the lowest surface energy of 12 endings with the film's own formula, of 8 low-index faces that aren't polar, each in its smallest cell. In rev-vdW-DF2's tests of this slab with Cl, CO and an adatom, a finer k-mesh than the energies' moved an energy of adsorption by up to 0.03 eV (1.3%), a wider cell (where the site was the same) by 0.01 eV (0.4%), and more held layers by 0.01 eV (0.6%), where the percentages are of those energies' mean size. In rev-vdW-DF2 3.5% of the bulk crystal's phonon modes are imaginary, down to 125i cm⁻¹, so it may distort, though this slab didn't. By that functional's static energies this ending would take up more N wherever the film is stable, so a lone fragment here binds to a face that would probably be partly covered. Vibrations are taken on a rigid slab, so by the reduced mass the stretch of a bond to one of its N, other than H's, can be a quarter or more too low. The film is taken to be this form of the crystal, though it may grow in another, or be amorphous.", "method": "Plane-wave PAW DFT in our DFT code. rev-vdW-DF2 made the structures and vibrations, from starts that learned potentials proposed, and r²SCAN+rVV10, optB88-vdW and RPBE are single points on those structures. optB88-vdW is close kin to rev-vdW-DF2, so their agreement shows little, and RPBE has no dispersion, so it binds large fragments too weakly. A star marks what is adsorbed. Each fragment is alone in its cell on a clean face, where a film that grows is crowded and rough. Energies are electronic, with no zero-point energy unless they say so. The slab is Mo72N36, with its lowest 72 atoms held, in a cell of 1.08 nm² by 30 Å, with a dipole correction. Its k-mesh is 2×2 shifted for structures and 3×3 shifted for energies, which are extrapolated from a Gaussian smearing of 0.2 eV. Each energy had a search for lower electronic states. rev-vdW-DF2's also tested for a magnet, and the other methods have spin only where it found one. Wavenumbers are with the slab held still, so by the reduced mass the stretch of a bond to one of its atoms is too low, by up to about half where that atom is much the lighter. Reactants and products are each at their lowest found, and apart, from runs that aren't among those timed here. Atoms count as bonded within 1.22 times the sum of their covalent radii plus 0.1 Å, and hollows of different stacking aren't told apart.", "search": "The learned potential PET-MAD began 18 scans and 40 guesses with the bonds half made, and refined the lowest, which it also tried at 24 other places. Another learned potential climbed from 32 copies of the lowest tops. DFT tried 3 of the lowest paths, and a lower one may exist. Moves between sites and conformers are taken to be faster than the step. One calculator jumped between all these structures, which is the likely cause of any warning on its trajectory's energy.", "known_errors": ["Against 15 barriers of small molecules on Ru, Rh, Ir and NiAl, derived from measurements (three are those of functionals that match molecular beams, one of them RPBE), the mean absolute error was 0.41 eV (46% of the mean size) in rev-vdW-DF2, 0.50 (55%) in r²SCAN+rVV10, 0.35 (39%) in optB88-vdW and 0.16 (18%) in RPBE. On average rev-vdW-DF2 put the 7 from the gas 0.56 eV (77%) too low, the 5 splittings on the surface 0.29 eV (31%) too low and the 3 recombinations 0.28 eV (22%) too high. In rev-vdW-DF2, 29 differences between them of over 0.2 eV (0.87 on average) were 58% off, and 86% had the right sign. So rev-vdW-DF2 missed our pass mark (0.2 eV and 25%, with differences under 50% off and 85% right in sign). RPBE met it. Trends between faces are barely tested. No measured case had a halogen, a precursor or a large ligand, or was on Mo or a silicide.", "In all 26 whole reactions that were checked against tabulated enthalpies (of metal halides, carbonyls and RuO₄), all four methods put the way from the gaseous precursor to the film too far uphill, by a mean 1.6 to 1.9 eV a molecule (47% to 57% of the mean size). Their spread doesn't show this error, and how it's shared among the steps is unknown.", "A random 162 steps were searched again on PET-MAD alone, about three times as hard and from another seed. In rev-vdW-DF2 its top was over 0.1 eV lower (about 14% of a typical barrier) in 24, and that much higher in 11. Only 10 of the lower ones were converged saddles that lead to the products, and those were at most 0.5 eV lower.", "As a test of the program alone, VASP made r²SCAN+rVV10 single points on the same structures for 1099 steps of smaller fragments without spin. Its barriers differed from our DFT code's by a mean 0.004 eV (0.6% of their mean size), and by at most 0.03."], "outcome": "The top is a saddle that was converged on DFT's forces, with a negative curvature along its mode. DFT relaxations from its two sides gave the structures before and after it. Those could stop at 0.05 eV/Å, so either may be a shelf and no true minimum.", "top_above_the_reactants_eV": {"rev-vdW-DF2": 0.71, "r²SCAN+rVV10": 0.73, "optB88-vdW": 0.73, "RPBE": 0.72, "range": "0.02 eV, 3% of their mean size (0.02 eV without RPBE)"}, "reaction_energy_eV": {"rev-vdW-DF2": -0.07, "r²SCAN+rVV10": 0.01, "optB88-vdW": -0.05, "RPBE": -0.07, "range": "0.08 eV, of values near zero (0.08 eV without RPBE)", "signs": "too near zero to tell"}, "rates": {"about": "By transition-state theory, at kT/h over the highest in free energy of the top and the two sides, with no tunnelling, diffusion or count of equivalent paths. Where two fragments meet, a constant is per site, and is to be multiplied by both coverages. The adsorbate's atoms vibrate harmonically on a rigid slab, with imaginary modes and those under 50 cm⁻¹ raised to that, which understates the entropy of what is loosely bound.", "°C": [200, 300, 400], "forward": {"rev-vdW-DF2_zero_point_change_to_the_top_eV": -0.06, "rev-vdW-DF2_prefactor_over_the_top_at_300_°C_per_s": "1.0e+13", "log10_rate_constant_per_s": {"rev-vdW-DF2": [6.0, 7.3, 8.2], "r²SCAN+rVV10": [5.8, 7.1, 8.0], "optB88-vdW": [5.8, 7.1, 8.0], "RPBE": [5.9, 7.2, 8.1], "range": [0.2, 0.2, 0.2], "range_without_RPBE": [0.2, 0.2, 0.2]}}, "backward": {"rev-vdW-DF2_zero_point_change_to_the_top_eV": -0.06, "rev-vdW-DF2_prefactor_over_the_top_at_300_°C_per_s": "2.5e+12", "log10_rate_constant_per_s": {"rev-vdW-DF2": [4.7, 6.1, 7.0], "r²SCAN+rVV10": [5.4, 6.6, 7.5], "optB88-vdW": [4.6, 6.0, 7.0], "RPBE": [4.6, 6.0, 7.0], "range": [0.8, 0.6, 0.5], "range_without_RPBE": [0.8, 0.6, 0.5]}}}, "in_rev-vdW-DF2": {"apart": {"Mo((CH3)3CN)(NH3)*": "Mo to 4 Mo; N to 2 Mo", "Mo((CH3)3CN)*": "Mo to 4 Mo; N to 1 Mo", "NH3*": "N to 1 Mo"}, "along_the_path": {"before": {"eV_against_the_top_on_the_structures_mesh": -0.7, "parting_Mo1–N16_Å": 2.25, "bonded": "Mo to 4 Mo; N to 1 Mo"}, "top": {"eV_against_the_top_on_the_structures_mesh": 0.0, "parting_Mo1–N16_Å": 2.67, "bonded": "Mo to 5 Mo; N to 1 Mo (×2)"}, "after": {"eV_against_the_top_on_the_structures_mesh": -0.27, "parting_Mo1–N16_Å": 3.09, "bonded": "Mo to 5 Mo; N to 1 Mo (×2)"}}, "at_the_top": {"bonds_to_the_slab_Å": {"Mo1–Mo(s)": [2.59, 2.6, 2.65, 2.73, 3.42], "N15–Mo(s)": [2.05], "N16–Mo(s)": [2.64]}, "own_bonds_Å": {"C2–C6": 1.54, "C6–C7": 1.54, "C6–C11": 1.54, "Mo1–N15": 1.9, "C6–N15": 1.46}, "bader_charge_e": -0.26, "bader_charges_e": {"Mo1": 0.55, "C2": 0.01, "C6": 0.38, "C7": 0.01, "C11": 0.02, "N15": -1.1, "N16": -1.09}, "work_function_eV": {"clean": 4.15, "with_it": 3.15}, "d_band_centre_of_the_bonded_atoms_when_clean_eV": -0.33, "largest_move_of_a_slab_atom_Å": 0.13, "wavenumbers_cm-1": "175i 50 62 72 106 122 128 147 160 183 189 199 234 274 278 316 352 385 407 476 484 502 594 771 878 891 923 983 987 1008 1101 1153 1184 1192 1296 1324 1350 1405 1420 1423 1426 1441 1449 1557 1565 2802 2882 2916 2955 2966 2979 2997 3004 3008 3155 3341 3425", "structure_Å": "Mo1 0.00 0.00 1.35; C2 0.91 1.56 4.18; H3 1.19 2.08 5.11; H4 1.10 0.48 4.33; H5 -0.18 1.71 4.03; C6 1.69 2.09 2.97; C7 1.42 3.59 2.81; H8 2.06 4.00 2.00; H9 1.67 4.15 3.73; H10 0.36 3.76 2.57; C11 3.20 1.85 3.17; H12 3.56 2.35 4.09; H13 3.76 2.26 2.31; H14 3.42 0.78 3.25; N15 1.25 1.36 1.78; N16 1.39 -2.05 2.36; H17 2.17 -2.60 1.97; H18 0.65 -2.72 2.62; H19 1.74 -1.58 3.20; Mo(s) -0.06 -0.03 -2.07; Mo(s) 1.47 1.51 -0.25; Mo(s) -1.58 -1.53 -0.27; Mo(s) 1.41 -1.50 -0.23; Mo(s) -1.54 1.40 -0.21"}}, "doubts": ["Some of these results are doubtful; see the notes after them."], "notes_on_the_results": {"doubts": ["Mo((CH3)3CN)* had the program's warning on its electronic state: density in vacuum.", "NH3* had the program's warning on its electronic state: density in vacuum."]}, "run_times": ["a search for a fragment's poses with the learned potential PET-MAD (127 atoms): 2,417 s on 16 vCPUs (Intel Xeon).", "a search for a step's saddles with the learned potential PET-MAD (127 atoms): 1,000 s on 16 vCPUs (AMD EPYC).", "rev-vdW-DF2 search for a saddle and its ends in our DFT code, with the learned potential PET-MAD choosing the steps, 2 runs (127 atoms): 973 to 2,298 s each on 16 vCPUs (AMD EPYC, Intel Xeon).", "rev-vdW-DF2 relaxation of a slab in our DFT code (108 atoms): 56 s on 16 vCPUs (AMD EPYC).", "rev-vdW-DF2 single point on a slab in our DFT code, with a search for lower electronic states, 3 runs (108 to 127 atoms): 44 to 733 s each on 16 vCPUs (AMD EPYC, Intel Xeon).", "r²SCAN+rVV10 single point on a slab in our DFT code, with a search for lower electronic states, 2 runs (108 to 127 atoms): 206 to 528 s each on 16 vCPUs (AMD EPYC, Intel Xeon).", "optB88-vdW single point on a slab in our DFT code, with a search for lower electronic states, 2 runs (108 to 127 atoms): 107 to 115 s each on 16 vCPUs (AMD EPYC, Intel Xeon).", "RPBE single point on a slab in our DFT code, with a search for lower electronic states, 2 runs (108 to 127 atoms): 61 to 166 s each on 16 vCPUs (AMD EPYC, Intel Xeon).", "searches for saddles and their ends with a learned potential, and not DFT (127 atoms): 34 s on one shared H100.", "rev-vdW-DF2 force constants of an adsorbate by finite differences in our DFT code, 4 runs (127 atoms): 771 to 1,594 s each on 16 vCPUs (AMD EPYC, Intel Xeon)."]}